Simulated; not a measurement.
{"fragment": "SiH3Cl", "formula": "SiH3Cl", "covered_by": "acac*, 3 in the cell, or 1.9 a nm²", "abbreviations": {"acac": "acetylacetonate, C5H7O2"}, "face": "NiSi(111)", "about": "Part of a network of reactions for the thermal atomic layer deposition of NiSi on itself. The slab was cut from the crystal at rev-vdW-DF2's lattice (a = 5.156, b = 3.364, c = 5.600 Å), and is 8.2 Å thick, with its lowest 57% of atoms held and Ni and Si outermost. In rev-vdW-DF2 it had the lowest surface energy, by only 1 to 3%, of 39 endings of 9 low-index faces that aren't polar, each in its smallest cell, at chemical potentials midway between those of the film's equilibria with its two neighbouring solids. In rev-vdW-DF2's tests of this slab with Cl, CO and an adatom, a finer k-mesh than the energies' moved an energy of adsorption by up to 0.01 eV (0.8%), a wider cell (where the site was the same) by 0.009 eV (0.7%), and more held layers by 0.03 eV (2.3%), where the percentages are of those energies' mean size.", "method": "Plane-wave PAW DFT in our DFT code. rev-vdW-DF2 made the structures and vibrations, from starts that learned potentials proposed, and r²SCAN+rVV10, optB88-vdW and RPBE are single points on those structures. optB88-vdW is close kin to rev-vdW-DF2, so their agreement shows little. RPBE has no dispersion, so it binds large fragments too weakly, to the slab and to each other. A star marks what is adsorbed. Energies are electronic, with no zero-point energy unless they say so. PET-MAD ran with D3 dispersion. The slab is Ni56Si64, with its lowest 68 atoms held, in a cell of 1.54 nm² by 25 Å, with a dipole correction. Its k-mesh is 2×2 shifted for structures and 3×3 shifted for energies, which are extrapolated from a Gaussian smearing of 0.2 eV. Each energy had a search for lower electronic states. rev-vdW-DF2's also tested for a magnet, and the other methods have spin only where it found one. In a bond or a structure the slab's atoms are marked (s) and the layer's (l), and z is from the slab's highest atom under the layer alone. Atoms count as bonded within 1.22 times the sum of their covalent radii plus 0.1 Å, and hollows of different stacking aren't told apart. Wavenumbers are with the slab held still, so by the reduced mass the stretch of a bond to one of its atoms is too low, by up to about half where that atom is much the lighter. The layer is held still too, so the stretch of a heavy atom's bond to one of its light atoms can be several times too low. The layer's copies are spectators, and whatever the equation names is added to them. Every structure has that same count, which stay whole on the slab but are arranged anew, and its energy is taken against the layer alone, as its own search arranged it, which needn't be the lowest way. What is added can squeeze the spectators into the rest of a small cell, which can cost more than on a wide face at this coverage. Only a metal atom that is added, bare or in a complex, may bond to spectators, and not if one of its ligands is their like. Any other bond to one counts as another species, and so as another step. Whether such a layer would form, or last at a process's temperature, isn't tested here.", "the_layer_alone_in_rev-vdW-DF2": {"copies_by_their_bonds": {"C to 1 Ni; C to 1 Si; O to 1 Si (×2)": 2, "C to 1 Si (×2); O to 1 Ni; O to 1 Si": 1}}, "known_errors": ["Against 9 binding energies of H, O and small molecules on Ru, Rh and Ir, derived from measurements, the mean absolute error was 0.33 eV (29% of the mean size) in rev-vdW-DF2, 0.49 (43%) in r²SCAN+rVV10, 0.33 (29%) in optB88-vdW and 0.29 (25%) in RPBE. In rev-vdW-DF2, all of them were too strong. RPBE's error is mostly that of NH₃ and two alkanes, which it binds too weakly or not at all. In rev-vdW-DF2, 7 differences between them of over 0.2 eV (0.61 on average) were 25% off, and 100% had the right sign. So rev-vdW-DF2 missed our pass mark (0.2 eV and 25%, with differences under 50% off and 85% right in sign). Trends between faces are barely tested. No measured case had a halogen, a precursor or a large ligand, or was on Mo or a compound.", "That check is of clean faces. Among spectators only two values were checked, water's binding among O on Ru and CO's barrier to burning among O on Rh (with 0.44 of a layer, against the measured 0.5), and the mean absolute error was 0.18 eV (20% of the mean size) in rev-vdW-DF2, 0.33 (37%) in r²SCAN+rVV10, 0.18 (21%) in optB88-vdW and 0.27 (30%) in RPBE. These are too few for a pass.", "A lower arrangement may exist. A fragment that is no step's reactant has seldom had such a start.", "Of 161 random states and tops on covered faces, a search twice as long from another seed found one lower by over 0.1 eV for 29 (18%), by 1.12 eV at most, and only a higher one for 25. It found one for 1 of the 2 that had none.", "In 14 random cases with no spin in the narrower cells, VASP's r²SCAN+rVV10 gave the saddles' heights over their two ends within 0.008 eV of this program's on average (1.0% of their mean size), and 0.04 eV at worst."], "search": "The learned potential PET-MAD relaxed 56 starts, and then 32 changes to the lowest. The starts brought the free molecule down onto the layer or into a hole in it, or took its poses from the clean face, so a lower form may lie behind a barrier. Another learned potential relaxed the lowest again. DFT relaxed 5 of the proposed structures.", "reaction": "SiH3Cl(g) → SiH3Cl*", "its_energy_eV": {"covered": {"rev-vdW-DF2": -0.46, "r²SCAN+rVV10": -0.49, "optB88-vdW": -0.57, "RPBE": 0.23, "range": "0.80 eV, 183% of their mean size (0.11 eV without RPBE)", "signs": "differ, but only by RPBE's"}, "clean": {"rev-vdW-DF2": -0.35, "r²SCAN+rVV10": -0.37, "optB88-vdW": -0.41, "RPBE": 0.18}}, "rise_from_the_clean_face_eV": {"rev-vdW-DF2": -0.11, "r²SCAN+rVV10": -0.13, "optB88-vdW": -0.15, "RPBE": 0.05, "range": "0.20 eV, 182% of their mean size (0.04 eV without RPBE)", "signs": "differ, but only by RPBE's"}, "entrance": "PET-MAD pressed the molecule through the layer onto the slab and lifted it off in several ways, and DFT relaxed only the highest point of the lowest one or two, with the height of its centre held and springs that keep its bonds from stretching far, which can raise it. A point whose layer then moved by over 0.8 Å is passed over, so the easiest way in may be lower. It lay 5.6 Å from the slab, and at -0.11 eV against the free molecule in rev-vdW-DF2. So no clear barrier over the gas was seen, but the potential may hide one further in. The layer moved by up to 0.3 Å in that relaxation, so a point further in may lie higher.", "in_rev-vdW-DF2": {"bonded": "it lies clear of the slab", "bonded_on_the_clean_face": "no bond to the slab", "bonds_to_the_slab_Å": "none, and the nearest contact is 2.70 Å", "own_bonds_Å": {"Si1–H2": 1.49, "Si1–H3": 1.49, "Si1–H4": 1.49, "Si1–Cl5": 2.09}, "bader_charge_e": -0.04, "bader_charges_e": {"Si1": 2.67, "H2": -0.65, "H3": -0.64, "H4": -0.65, "Cl5": -0.77}, "work_function_eV": {"the_layer_alone": 3.85, "with_it": 3.99}, "wavenumbers_cm-1": "22 39 47 105 112 219 494 644 667 861 882 906 2119 2175 2192", "to_the_nearest_spectators_Å": ["Si1–O(l) 3.02", "Si1–H(l) 3.08", "Cl5–H(l) 4.04"], "structure_Å": "Si1 0.00 0.00 3.16; H2 0.56 0.13 1.78; H3 0.44 1.11 4.05; H4 -1.48 -0.16 3.16; Cl5 0.81 -1.75 3.95; O(l) -0.97 2.57 1.89; H(l) 2.99 0.44 2.59; H(l) 3.78 -3.78 2.11"}, "notes": ["Some of the clean face's values are from a cell of another width."], "run_times": ["a search for a fragment's layers with the learned potential PET-MAD (190 atoms): 1,984 s on 16 vCPUs (AMD EPYC).", "anneals by molecular dynamics, and relaxations with a learned potential, and not DFT (162 atoms): 159 s on one shared H100.", "relaxations with a learned potential, and not DFT, 2 runs (162 to 167 atoms): 1 to 2 s each on one shared H100.", "rev-vdW-DF2 relaxation of a slab in our DFT code, 9 runs (162 to 167 atoms): 160 to 664 s each on 16 vCPUs (AMD EPYC, Intel Xeon).", "rev-vdW-DF2 single point on a slab in our DFT code, with a search for lower electronic states, 8 runs (162 to 167 atoms): 59 to 1,745 s each on 16 vCPUs (AMD EPYC, Intel Xeon).", "a search for a fragment's poses with the learned potential PET-MAD (125 atoms): 343 s on 16 vCPUs (AMD EPYC).", "a search for a fragment's poses among spectators with the learned potential PET-MAD (167 atoms): 1,210 s on 16 vCPUs (Intel Xeon).", "r²SCAN+rVV10 single point on a slab in our DFT code, with a search for lower electronic states, 4 runs (162 to 167 atoms): 275 to 1,656 s each on 16 vCPUs (AMD EPYC, Intel Xeon).", "optB88-vdW single point on a slab in our DFT code, with a search for lower electronic states, 4 runs (162 to 167 atoms): 77 to 233 s each on 16 vCPUs (AMD EPYC, Intel Xeon).", "RPBE single point on a slab in our DFT code, with a search for lower electronic states, 4 runs (162 to 167 atoms): 61 to 139 s each on 16 vCPUs (AMD EPYC, Intel Xeon).", "rev-vdW-DF2 force constants of an adsorbate by finite differences in our DFT code (167 atoms): 3,436 s on 16 vCPUs (Intel Xeon).", "rev-vdW-DF2 relaxation with a molecule's height held in our DFT code, with the learned potential PET-MAD choosing the steps, 2 runs (167 atoms): 179 to 351 s each on 16 vCPUs (AMD EPYC, Intel Xeon)."]}